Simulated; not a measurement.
{"formula": "FeSiF6", "space_group": "P-1", "property": "altermagnetism and spin splitting", "method": {"name": "r²SCAN+U (U = 2.5 eV on Fe)", "program": "dft", "known_error": "Its classing of a given order agreed with a second analysis for all 137 antiferromagnets in our tests, so it is as sure as the calculated order and structure."}, "notes": ["These values belong to the calculated collinear order, which may well not be the real one, and another order would have others.", "The remaining notes are on the crystal's structure and ground state.", "In our tests on five chlorides and bromides, the gap in r²SCAN with a U was up to 1.5 eV too narrow. We have tested no fluoride, whose gap may be several eV too narrow.", "r²SCAN+U can choose the wrong magnetic order, or give one to a crystal that really has none."], "caution": "The crystal's structure or ground state is in some doubt; see the notes after the results.", "structure": {"cell": {"a": 4.847, "b": 4.92, "c": 5.199, "alpha": 62.79, "beta": 62.45, "gamma": 60.87}, "sites": [["Fe", "1a", 0, 0, 0], ["Si", "1h", 0.5, 0.5, 0.5], ["F", "2i", 0.1581, 0.3967, 0.7273], ["F", "2i", 0.275, 0.8338, 0.2796], ["F", "2i", 0.4031, 0.7213, 0.7189]], "relaxed_in": "r²SCAN+U (U = 2.5 eV on Fe)", "starting_structure": "a calculated one from the Alexandria database"}, "values": {"is_altermagnet": false, "largest_spin_moment_within_a_sphere_μB": 3.51}, "ground_state": {"method": "r²SCAN+U", "program": "dft", "energy_above_hull_meV_per_atom": 0, "magnetic_order": "antiferromagnetic", "kind_of_order_is_decided_in_this_method": false}, "notes_on_the_results": {"notes": ["In the calculated order, spins are parallel out to 4.95 Å, and opposed in all of the Fe–Fe pairs at 5.20 Å and in all at 5.22 Å. The real crystal's pattern can be another.", "It isn't an altermagnet, since a translation takes one spin's atoms to the other's, which makes the two spins' bands the same at every k-point. None of the orders that were searched is one.", "The remaining notes are on the crystal's structure and ground state.", "The magnetic order is undecided, since the lowest states are too close to rank with confidence."]}}